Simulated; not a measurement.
{"formula": "Te2Br", "space_group": "Cm", "property": "orbital make-up of the electronic states", "method": {"name": "r²SCAN+rVV10, with Löwdin's projections of the states", "program": "our DFT code", "known_error": "In our tests on 61 crystals, our DFT code and VASP agreed within 0.05 eV on a centre and 1 point on a share nine times in ten, but another choice of orbitals often changes a share by 10 to 60% of itself, and typically moves a centre by 0.1 eV, or by 0.3 for an early metal's d and 0.7 for a metal's p."}, "notes": ["Our DFT code projects the states on free atoms' orbitals, made orthogonal by Löwdin's method, and our own script averages over energy, so counts and shares are approximate.", "A shell's centre is the mean energy of the middle 80% of its filled states, over all its element's atoms, and its marks are the means around their 10% and 90% points. Its count includes its share of the bonds, so a formally empty shell has one too.", "Energies are from the valence-band top, and states are counted down to −17 eV. A shell may have gaps between its marks, so its centre is a mean and needn't be a level. Weight in a distant band can pull a mark far out, and the centre too.", "The shares of the highest filled and the lowest empty state are means over any states that are degenerate with them. Those within 0.3 eV can differ, since a flatter band nearby can outweigh that state.", "The rest of the states lies in shells that aren't named, such as most elements' outer s, or in no orbital, as between the atoms.", "These states are calculated without spin–orbit coupling, which would split Br 4p and Te 5p.", "The remaining notes are on the crystal's structure and ground state.", "With spin–orbit coupling a gap in r²SCAN+rVV10 is usually too narrow, so it needn't be nearer the real one than the gap without."], "caution": "The crystal's structure or ground state is in some doubt; see the notes after the results.", "values": {"filled_shells": {"Te 5s": {"electrons_per_atom": 1.9, "centre_eV": -11.14, "lower_mark_eV": -13.3, "upper_mark_eV": -5.9}, "Te 5p": {"electrons_per_atom": 3.8, "centre_eV": -3.0, "lower_mark_eV": null, "upper_mark_eV": -0.7}, "Br 4p": {"electrons_per_atom": 5.4, "centre_eV": -2.24, "lower_mark_eV": -4.4, "upper_mark_eV": -0.9}}, "shares_within_0.3_eV_of_the_valence_band_top_percent": {"Te 5p": 82, "Br 4p": 14, "Te 5s": 2, "the rest": 2}, "shares_within_0.3_eV_of_the_conduction_band_bottom_percent": {"Te 5p": 92, "Te 5s": 2, "Br 4p": 2, "the rest": 4}, "shares_of_the_highest_filled_state_percent": {"Te 5p": 54, "Br 4p": 37, "Te 5s": 7, "the rest": 2}, "shares_of_the_lowest_empty_state_percent": {"Te 5p": 93, "Te 5s": 2, "Br 4p": 1, "the rest": 4}}, "structure": {"cell": {"a": 13.764, "b": 4.012, "c": 9.011, "beta": 125.22}, "sites": [["Te", "2a", 0, 0, 0], ["Te", "2a", 0.2038, 0, 0.3996], ["Te", "2a", 0.3622, 0, 0.0185], ["Te", "2a", 0.6078, 0, 0.5049], ["Br", "2a", 0.7184, 0, 0.0681], ["Br", "2a", 0.9914, 0, 0.5947]], "relaxed_in": "r²SCAN+rVV10", "starting_structure": "a calculated one from the Alexandria database"}, "ground_state": {"method": "r²SCAN+rVV10", "program": "our DFT code", "energy_above_hull_meV_per_atom": 15, "magnetic_order": "none"}, "notes_on_the_results": {"notes": ["Part of Te 5p lies far down, among the s bands, which pull its lower mark down to −6.7 eV, so that isn't given as a value.", "The remaining notes are on the crystal's structure and ground state.", "The crystal's relaxation moved far from the starting structure.", "The crystal lies 15 meV per atom above another structure of this formula, a measured one (COD 1527657) in space group Pnma.", "At its size, the gap in r²SCAN+rVV10 is typically 20 to 40% too narrow, by our tests, and can be under half the real one."]}, "run_times": {"this_property": ["Our DFT code, r²SCAN+rVV10 single point with density of states (6 atoms, 8×8×8 k-mesh, 15×15×15 k-mesh for the density of states): 2.2 min on 16 vCPUs (Intel Xeon)."]}}